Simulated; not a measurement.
{"formula": "Ti4SnS8", "space_group": "R-3m", "property": "surface energy and work function", "of": {"face": "(1 0 -1 1)", "terminations": ["2 S, with Ti2Sn at 1.35 Å beneath it as cut", "2 S, with 2 Ti at 1.36 Å beneath it as cut"]}, "method": {"name": "r²SCAN on a slab", "program": "dft", "known_error": "In our r²SCAN tests on four faces of Fe and Ni, work functions were 0.25 to 1.0 eV too low, and Fe's mean surface energy matched measurement; other magnets' are untested."}, "notes": ["The slab was started in the crystal's magnetic order, and no other was tried at the face.", "The surface stress is rough: in our test on one face of a metal, it went from 0.8 to 1.9 N/m with the mesh and the thickness.", "The moments are sizes, for each element's outermost atoms, however deep those lie. Each is within a sphere whose radius is about 0.4 of its atom's shortest bond, so a change in that bond at the face changes the value by that alone.", "The cut parts a slightly buckled plane of atoms, and a face that ends in the whole plane can have very different values.", "The cut breaks 8.2 Ti–S (2.43 to 2.45 Å) and 4.1 Sn–S (2.78 Å) bonds per nm², for the two new faces together.", "The slab's two sides differ, so its energy and stress are their means, and any pair of numbers is in the order of the terminations.", "The slab is bare and stoichiometric. A learned potential (PET-OMat) chose its cut and starting positions, from which r²SCAN relaxed it, with its middle held. A reconstruction may have been missed, and no other thickness was tried.", "The values leave out spin–orbit coupling.", "The remaining notes are on the crystal's structure and ground state.", "Without a U, r²SCAN can turn an insulating sulfide or selenide with moments into a metal, as r²SCAN did GaV₄S₈ in our tests, though most such metals had no gap in HSE06 either."], "caution": "The crystal's structure or ground state is in some doubt; see the notes after the results.", "values": {"mean_surface_energy_J_per_m2": 0.47, "work_function_eV": [4.95, 5.67], "mean_tensile_surface_stress_averaged_over_directions_N_per_m": 0.4, "outer_atoms_move_out_from_slab_middle_A": [{"S": 0.13}, {"S": 0.14}], "moment_within_spheres_of_topmost_atoms_μB": [{"Ti": 0.28}, {"Ti": 0.08}], "their_moment_within_spheres_in_the_crystal_μB": [{"Ti": 0.17}, {"Ti": 0.29}]}, "structure": {"cell": {"a": 6.872, "c": 20.342}, "sites": [["Ti", "3a", 0, 0, 0], ["Ti", "9e", 0.5, 0, 0], ["Sn", "3b", 0, 0, 0.5], ["S", "6c", 0, 0, 0.2645], ["S", "18h", 0.1664, 0.8336, 0.0709]], "relaxed_in": "r²SCAN", "starting_structure": "a calculated one from the Alexandria database", "slab": {"atoms": 26, "thickness_A": 11.4, "surface_cell": {"a": 6.87, "b": 7.86, "gamma": 115.9}}}, "ground_state": {"method": "r²SCAN", "program": "dft", "energy_above_hull_meV_per_atom": 15, "magnetic_order": "ferromagnetic", "kind_of_order_is_decided_in_this_method": false}, "notes_on_the_results": {"notes": ["The remaining notes are on the crystal's structure and ground state.", "The magnetic order is undecided, since the lowest states are too close to rank with confidence. DFT often gives a metal weak moments that the real one lacks, so this one's may not be real."]}, "run_times": {"this_property": ["The learned potential PET-OMat, first guess at the structure, which DFT may not use (13 atoms): 9 s on 4 vCPUs (AMD EPYC).", "The learned potential PET-OMat, screening and relaxations of candidate slabs, 3 runs (at most 96 atoms): from 94 s (1 face) to 4.6 min (13 faces) on 16 vCPUs (AMD EPYC), summing to 8.2 min.", "r²SCAN relaxation in a fixed cell, 3 runs (spin-polarised, cell with vacuum): from 93 s (39 atoms, 30 k-points, 6 steps) to 4.7 min (52 atoms, 24 k-points, 6 steps) on 16 vCPUs, summing to 9.5 min.", "r²SCAN single point, 6 runs (spin-polarised): from 88 s (13 atoms, 768 k-points) to 3.8 min (26 atoms, 400 k-points) on 16 vCPUs (Intel Xeon), summing to 14 min.", "Together these used 8.4 vCPU-hours.", "These runs were for 3 cuts of its faces together."]}}